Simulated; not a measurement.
{"formula": "Ti2Co2In", "space_group": "Immm", "property": "plasma frequency and Fermi velocity", "method": {"name": "r²SCAN", "program": "The DFT code and BoltzTraP2 26.3.1", "known_error": "In our tests on 28 metals, its plasma frequencies missed the measured ones by 13% in the median and were mostly too high, most of all in the magnets Fe and FeSn, at 1.7 and 2.6 times the measured."}, "notes": ["BoltzTraP2 interpolated the bands from 1557 irreducible k-points. The sums over the Fermi surface are at 300 K, without spin–orbit coupling. The plasma frequency is Drude's, unscreened. All electrons are taken to have one mean free path λ, which isn't calculated. Correlations that make electrons heavier are left out.", "These are the figures of the magnetic order that is given, and can change much with that order.", "The remaining notes are on the crystal's structure and ground state.", "r²SCAN puts the magnetic metals Cr, Fe and Co too low in energy beside many of their compounds, so one that has been made can seem unstable, most of all where that element is among its competing phases.", "r²SCAN can give a metal moments that are too large, or that the real one lacks, and can choose the wrong order."], "caution": "The crystal's structure or ground state is in some doubt; see the notes after the results.", "structure": {"cell": {"a": 4.314, "b": 5.165, "c": 6.762}, "sites": [["Ti", "4i", 0, 0, 0.2911], ["Co", "4g", 0, 0.2896, 0], ["In", "2b", 0, 0.5, 0.5]], "relaxed_in": "r²SCAN", "starting_structure": "a guess, made by putting other elements into a structure that a learned potential had relaxed, and scaling its cell"}, "values": {"plasma_frequency_eV": 2.37, "rms_fermi_velocity_1e5_m_per_s": 2.26, "resistivity_times_mean_free_path_1e-16_ohm_m2": 22.6, "lowest_plasma_frequency_eV": 1.83, "highest_plasma_frequency_eV": 2.92, "resistivity_times_mean_free_path_along_best_axis_1e-16_ohm_m2": 16.5, "resistivity_times_mean_free_path_along_worst_axis_1e-16_ohm_m2": 29.9}, "ground_state": {"method": "r²SCAN", "program": "dft", "energy_above_hull_meV_per_atom": 202, "magnetic_order": "antiferromagnetic"}, "notes_on_the_results": {"notes": ["The plasma frequency is 2.92 eV along c, 2.21 along a and 1.83 along b, with a root mean square of 2.37. On their own k-mesh, these sums have 0.63 states per eV and atom at the Fermi level.", "The resistivity times λ is 16.5 × 10⁻¹⁶ Ω m² along c, 25.7 along a and 29.9 along b, with a harmonic mean of 22.6.", "The remaining notes are on the crystal's structure and ground state.", "Another structure of this formula, one built by analogy with a form of Ti₂Ni₂In, in space group P4/mbm, lies 107 meV per atom below the crystal."]}, "run_times": {"this_property": ["r²SCAN single point with band energies, 9 runs (10 atoms, 560 k-points, spin-polarised): from 14 s (bands at 240 k-points) to 55 s (bands at 320 k-points) on 16 vCPUs, summing to 4.6 min.", "BoltzTraP2, band interpolation and Boltzmann transport, 4 runs (10 atoms, 16 bands): from 5 s (96 irreducible k-points) to 14 s (1,557 irreducible k-points) on 4 vCPUs (Intel Xeon), summing to 30 s.", "Together these used 75 vCPU-minutes."]}}